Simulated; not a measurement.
{"formula": "CrPdPt2", "space_group": "P4/mmm", "property": "orbital make-up of the electronic states", "method": {"name": "r²SCAN, with Löwdin's projections of the states", "program": "our DFT code", "known_error": "In our tests on 61 crystals, our DFT code and VASP agreed within 0.05 eV on a centre and 1 point on a share nine times in ten, but another choice of orbitals often changes a share by 10 to 60% of itself, and typically moves a centre by 0.1 eV, or by 0.3 for an early metal's d and 0.7 for a metal's p."}, "notes": ["Our DFT code projects the states on free atoms' orbitals, made orthogonal by Löwdin's method, and our own script averages over energy, so counts and shares are approximate.", "A shell's centre is the mean energy of the middle 80% of its filled states, over all its element's atoms, and its marks are the means around their 10% and 90% points. Its count includes its share of the bonds, so a formally empty shell has one too.", "Energies are from the Fermi level, and states are counted down to −12 eV, or −17 for Cr 3d. A shell may have gaps between its marks, so its centre is a mean and needn't be a level. Weight in a distant band can pull a mark far out, and the centre too.", "Densities of states are of both spins, and are converged to about 5%, except beside narrow peaks and in dips. Those at the Fermi level are averaged over about 0.1 eV, so beside a steep edge they take in its tail.", "The rest of the states lies in shells that aren't named, such as most elements' outer s, or in no orbital, as between the atoms. Most metals' empty p shells aren't projected on, so their neighbours' counts and shares take in part of that weight.", "These states are calculated without spin–orbit coupling, which would split Pt 5d.", "The remaining notes are on the crystal's structure and ground state.", "r²SCAN puts the magnetic metals Cr, Fe and Co too low in energy beside many of their compounds, so one that has been made can seem unstable, most of all where that element is among its competing phases.", "r²SCAN can give a metal moments that are too large, or that the real one lacks, and can choose the wrong order."], "structure": {"cell": {"a": 3.898, "c": 3.904}, "sites": [["Cr", "1a", 0, 0, 0], ["Pd", "1c", 0.5, 0.5, 0], ["Pt", "2e", 0, 0.5, 0.5]], "relaxed_in": "r²SCAN", "starting_structure": "a calculated one from the Alexandria database"}, "values": {"filled_shells": {"Cr 3d": {"electrons_per_atom": 4.8, "centre_eV": -2.11, "lower_mark_eV": -5.0, "upper_mark_eV": -0.4}, "Pd 4d": {"electrons_per_atom": 9.3, "centre_eV": -3.15, "lower_mark_eV": -5.5, "upper_mark_eV": -0.9}, "Pt 5d": {"electrons_per_atom": 9.0, "centre_eV": -3.43, "lower_mark_eV": -5.6, "upper_mark_eV": -0.9}}, "states_at_the_fermi_level_per_eV_per_atom": 1.22, "mean_states_per_eV_per_atom_in_ranges_from_the_fermi_level": {"−1.5 to 0 eV": 1.15, "−0.3 to 0 eV": 1.36, "0 to 0.3 eV": 0.95, "0 to 1.5 eV": 0.49}, "shares_at_the_fermi_level_percent": {"Pt 5d": 44, "Cr 3d": 25, "Pd 4d": 24, "the rest": 7}, "states_at_the_fermi_level_per_eV_per_atom_of_its_element": {"Cr 3d": 1.2, "Pd 4d": 1.18, "Pt 5d": 1.09}}, "ground_state": {"method": "r²SCAN", "program": "our DFT code", "energy_above_hull_meV_per_atom": 24, "magnetic_order": "antiferromagnetic"}, "notes_on_the_results": {"notes": ["Within 1.5 eV of the Fermi level the density of states, per eV and atom and averaged over about 0.1 eV, is highest (1.38) at −0.15 eV. Within 1.5 eV of the Fermi level it is lowest (0.14) at the upper end of that range."]}, "run_times": {"this_property": ["Our DFT code, r²SCAN single point with density of states (8 atoms, 9×9×9 k-mesh, 17×17×17 k-mesh for the density of states, spin-polarised): 35 s on 16 vCPUs (AMD EPYC)."]}}